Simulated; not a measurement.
{"formula": "Cu2ZnGeSe4", "space_group": "I-42m", "property": "an insulator's quasiparticle gap, as photoemission measures it", "method": {"name": "G₀W₀, starting from the crystal as relaxed in HSE06", "program": "dft", "settings": {"start": "PBE"}, "in_general": "One step of many-body perturbation theory corrects a starting functional's band edges for screened exchange and correlation. Excitons, phonons and spin–orbit coupling, which usually lower absorption edges, are left out. Started from r²SCAN it averaged 0.1 eV above 24 simple solids' measured gaps, and started from HSE06 0.3, scattering by 0.2. From r²SCAN, shallow filled d levels left gaps too narrow, by 1.4 eV in CuCl and 0.5 in ZnO, probably partly because our basis is incomplete. The DFT code calculates the quasiparticle levels. Our own scripts extrapolate them in plane waves and k-points, interpolate the corrections onto the crystal's denser bands, and for heavy atoms may estimate spin–orbit coupling from its effect in r²SCAN."}, "structure": {"cell": {"a": 5.601, "c": 11.276}, "sites": [["Cu", "4d", 0, 0.5, 0.25], ["Zn", "2a", 0, 0, 0], ["Ge", "2b", 0, 0, 0.5], ["Se", "8i", 0.2421, 0.2421, 0.3731]], "relaxed_in": "HSE06", "starting_structure": "a calculated one from the Materials Project"}, "values": {"band_gap_by_G₀W₀_from_PBE_in_eV": null, "least_direct_gap_by_G₀W₀_from_PBE_in_eV": null, "excess_of_the_least_direct_gap_over_the_band_gap_by_G₀W₀_from_PBE_in_eV": null}, "notes_on_the_results": {"notes": ["G₀W₀ from PBE: no result, since PBE leaves this crystal with no gap, or one under 0.1 eV, and so would screen it as a metal."]}, "run_times": {"this_calculation": ["PBE ground state for G₀W₀, unfinished (8 atoms, 32 k-points): 4 s on 4 vCPUs (AMD EPYC)."]}}